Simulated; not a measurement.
{"formula": "Cs4Sm3TmSe8", "space_group": "R-3m", "property": "refractive index and optical absorption", "method": {"name": "r²SCAN+rVV10 by independent particles, moved to HSE06's gap, without excitons, local fields, phonons or spin–orbit coupling", "program": "our DFT code", "known_error": "We have no test with 4f electrons held in the core, and in our tests on 54 other crystals with direct gaps over 1.2 eV, it missed the refractive index measured below the gap by 3% on average."}, "notes": ["The 4f electrons of Sm and Tm are held in the core, so every transition from or to them is missing, and the real crystal can absorb light below these onsets.", "The onsets share the error of HSE06's gap. In our tests on six semiconductors with 4f electrons in the core, HSE06's gap was narrower than the measured one, mostly an edge of absorption, by 0.35 eV on average and by up to 0.6.", "The remaining notes are on the crystal's structure and ground state.", "Sm and Tm are calculated as trivalent, with their 4f electrons held in the core, so those moments and levels are left out. Their PAW files are pslibrary's, regenerated with an added f projector that was set by agreement with VASP.", "Sm's empty 4f level may really lie below the conduction band, and narrow the gap. Tm's empty 4f level may really lie below the conduction band, and narrow the gap.", "The gap in r²SCAN+rVV10 is usually too narrow, unless a real 4f level lies inside it."], "values": {"refractive_index_at_long_wavelengths": 2.3, "electronic_permittivity": 5.27, "refractive_index_at_589_nm": 2.45, "refractive_index_at_589_nm_by_polarisation": {"across c": 2.49, "along c": 2.37}, "birefringence_at_long_wavelengths": 0.081, "birefringence_at_589_nm": 0.117, "abbe_number": null, "onset_of_direct_absorption_at_1_per_μm_eV": 3.13, "onset_above_band_gap_eV": 0.59, "onset_of_direct_absorption_at_10_per_μm_eV": 3.28, "direct_absorption_at_589_nm_per_μm": 0, "efficiency_of_an_ideal_solar_cell_0.5_μm_thick_by_direct_absorption_percent": 3.0}, "structure": {"cell": {"a": 8.512, "c": 24.968}, "sites": [["Cs", "3a", 0, 0, 0], ["Cs", "9e", 0.5, 0, 0], ["Sm", "9d", 0.5, 0, 0.5], ["Tm", "3b", 0, 0, 0.5], ["Se", "6c", 0, 0, 0.2303], ["Se", "18h", 0.1628, 0.8372, 0.5626]], "relaxed_in": "r²SCAN+rVV10", "starting_structure": "a calculated one from the Alexandria database"}, "ground_state": {"method": "r²SCAN+rVV10", "program": "our DFT code", "energy_above_hull_meV_per_atom": 3, "magnetic_order_without_4f_moments": "none"}, "notes_on_the_results": {"notes": ["Every transition is moved up by 0.48 eV, which makes the least direct gap 2.54 eV, as in HSE06. That is also its band gap. The calculated cell is nearly 4 copies of a smaller one, whose bands it folds together, so the least direct gap here may be an indirect gap of that smaller cell.", "The transition across r²SCAN+rVV10's least direct gap, at Γ in this cell's folded zone, is weak: its Kane energy 2|p|²/m is 0.01 eV, as a mean over polarisations (0.02 across c and 0.00 along c). Several states lie at each end, and the Kane energy is summed over those at one end. The first transition at that point whose mean Kane energy is 1 eV or more lies 0.60 eV higher.", "Direct absorption that is under 1 per μm, but can still matter in a thick piece, begins at the least direct gap of 2.54 eV.", "The polarisations' onsets lie close together: their spread, from where one reaches 1 per μm to where all do, is 0.01 eV.", "Up to 10 eV, the mean ε₂, smoothed by 0.1 eV, has peaks of 7.0 at 4.0 eV and 8.8 at 7.0 eV.", "The mean index rises by 0.1481 from 656 to 486 nm, for an Abbe number of 9.8, which doesn't count, since the crystal absorbs at or near those wavelengths.", "Sunlight (AM1.5G) offers 5.8 mA/cm² above the band gap of 2.54 eV, of which a film 500 nm thick on a mirror, with no reflection at its front, absorbs 1.5. With only the radiative loss of a perfect absorber with that gap, a film's efficiency would be 3.0%."]}, "run_times": {"this_property": ["Our DFT code, HSE06 single point with band energies (16 atoms, 25 k-points, bands at 2 k-points): 1.9 min on 16 vCPUs (AMD EPYC).", "Our DFT code, r²SCAN+rVV10 single point with independent-particle optics (16 atoms, 50 k-points, 214 bands, k·p interpolation between the k-points): 68 s on 4 vCPUs (AMD EPYC).", "Our DFT code, r²SCAN+rVV10 single point with independent-particle optics (16 atoms, 50 k-points, 1 k-point for the optics, 52 empty bands): 33 s on 4 vCPUs (AMD EPYC).", "Together these used 37 vCPU-minutes."]}}